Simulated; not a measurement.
{"step": "CHNH2* → CNH2* + H*", "face": "tetragonal WSi₂(112)", "about": "Part of a network of reactions for the thermal atomic layer deposition of WSi2 on itself. The slab was cut from the crystal at rev-vdW-DF2's lattice (a = 3.226, c = 7.858 Å), and is 8.4 Å thick, with its lowest 57% of atoms held and Si outermost. In rev-vdW-DF2 it had the lowest surface energy of 19 endings of 9 low-index faces that aren't polar, each in its smallest cell, at chemical potentials midway between those of the film's equilibria with its two neighbouring solids. In rev-vdW-DF2's tests of this slab with Cl, CO and an adatom, a finer k-mesh than the energies' moved an energy of adsorption by up to 0.005 eV (0.3%), a wider cell (where the site was the same) by 0.04 eV (2.4%), and more held layers by 0.09 eV (5.5%), where the percentages are of those energies' mean size. Its outer atoms shift off their symmetric places, in patterns that lie within 0.02 eV a cell of one another. The film is taken to be this form of the crystal, though it may grow in another, or be amorphous.", "method": "Plane-wave PAW DFT in our DFT code. rev-vdW-DF2 made the structures and vibrations, from starts that learned potentials proposed, and r²SCAN+rVV10, optB88-vdW and RPBE are single points on those structures. optB88-vdW is close kin to rev-vdW-DF2, so their agreement shows little, and RPBE has no dispersion, so it binds large fragments too weakly. A star marks what is adsorbed. Each fragment is alone in its cell on a clean face, where a film that grows is crowded and rough. Energies are electronic, with no zero-point energy unless they say so. The slab is W24Si60, with its lowest 48 atoms held, in a cell of 1.24 nm² by 25 Å, with a dipole correction. Its k-mesh is 2×2 shifted for structures and 3×3 for energies, which are extrapolated from a Gaussian smearing of 0.2 eV. Each energy had a search for lower electronic states. rev-vdW-DF2's also tested for a magnet, and the other methods have spin only where it found one. Wavenumbers are with the slab held still, so by the reduced mass the stretch of a bond to one of its atoms is too low, by up to about half where that atom is much the lighter. Reactants and products are each at their lowest found, and apart, from runs that aren't among those timed here. Atoms count as bonded within 1.22 times the sum of their covalent radii plus 0.1 Å, and hollows of different stacking aren't told apart.", "search": "The learned potential PET-MAD began 18 scans and 40 guesses with the bonds half made, and refined the lowest, which it also tried at 24 other places. Another learned potential climbed from 32 copies of the lowest tops. DFT tried 4 of the lowest paths, and a lower one may exist. Moves between sites and conformers are taken to be faster than the step. One calculator jumped between all these structures, which is the likely cause of any warning on its trajectory's energy.", "known_errors": ["Against 15 barriers of small molecules on Ru, Rh, Ir and NiAl, derived from measurements (three are those of functionals that match molecular beams, one of them RPBE), the mean absolute error was 0.41 eV (46% of the mean size) in rev-vdW-DF2, 0.50 (55%) in r²SCAN+rVV10, 0.35 (39%) in optB88-vdW and 0.16 (18%) in RPBE. On average rev-vdW-DF2 put the 7 from the gas 0.56 eV (77%) too low, the 5 splittings on the surface 0.29 eV (31%) too low and the 3 recombinations 0.28 eV (22%) too high. In rev-vdW-DF2, 29 differences between them of over 0.2 eV (0.87 on average) were 58% off, and 86% had the right sign. So rev-vdW-DF2 missed our pass mark (0.2 eV and 25%, with differences under 50% off and 85% right in sign). RPBE met it. Trends between faces are barely tested. No measured case had a halogen, a precursor or a large ligand, or was on Mo or a silicide.", "A random 162 steps were searched again on PET-MAD alone, about three times as hard and from another seed. In rev-vdW-DF2 its top was over 0.1 eV lower (about 14% of a typical barrier) in 24, and that much higher in 11. Only 10 of the lower ones were converged saddles that lead to the products, and those were at most 0.5 eV lower.", "As a test of the program alone, VASP made r²SCAN+rVV10 single points on the same structures for 1099 steps of smaller fragments without spin. Its barriers differed from our DFT code's by a mean 0.004 eV (0.6% of their mean size), and by at most 0.03."], "outcome": "The top is a saddle that was converged on DFT's forces, with a negative curvature along its mode. DFT relaxations from its two sides gave the structures before and after it. Those could stop at 0.05 eV/Å, so either may be a shelf and no true minimum.", "top_above_the_reactants_eV": {"rev-vdW-DF2": 0.97, "r²SCAN+rVV10": 1.06, "optB88-vdW": 0.99, "RPBE": 0.99, "range": "0.09 eV, 9% of their mean size (0.09 eV without RPBE)"}, "reaction_energy_eV": {"rev-vdW-DF2": -0.1, "r²SCAN+rVV10": -0.15, "optB88-vdW": -0.13, "RPBE": -0.12, "range": "0.05 eV, 40% of their mean size (0.05 eV without RPBE)", "signs": "agree"}, "rates": {"about": "By transition-state theory, at kT/h over the highest in free energy of the top and the two sides, with no tunnelling, diffusion or count of equivalent paths. Where two fragments meet, a constant is per site, and is to be multiplied by both coverages. The adsorbate's atoms vibrate harmonically on a rigid slab, with imaginary modes and those under 50 cm⁻¹ raised to that, which understates the entropy of what is loosely bound.", "°C": [200, 300, 400], "forward": {"rev-vdW-DF2_zero_point_change_to_the_top_eV": -0.15, "rev-vdW-DF2_prefactor_over_the_top_at_300_°C_per_s": "1.2e+13", "log10_rate_constant_per_s": {"rev-vdW-DF2": [4.3, 5.9, 7.0], "r²SCAN+rVV10": [3.3, 5.1, 6.3], "optB88-vdW": [4.0, 5.7, 6.8], "RPBE": [4.1, 5.7, 6.9], "range": [1.0, 0.8, 0.7], "range_without_RPBE": [1.0, 0.8, 0.7]}}, "backward": {"rev-vdW-DF2_zero_point_change_to_the_top_eV": -0.04, "rev-vdW-DF2_prefactor_over_the_top_at_300_°C_per_s": "7.3e+12", "log10_rate_constant_per_s": {"rev-vdW-DF2": [1.9, 3.8, 5.2], "r²SCAN+rVV10": [0.3, 2.6, 4.1], "optB88-vdW": [1.4, 3.4, 4.8], "RPBE": [1.4, 3.4, 4.9], "range": [1.6, 1.2, 1.1], "range_without_RPBE": [1.6, 1.2, 1.1]}}}, "in_rev-vdW-DF2": {"apart": {"CHNH2*": "C to 2 Si", "CNH2*": "C to 2 Si and 1 W", "H*": "H to 1 Si"}, "along_the_path": {"before": {"eV_against_the_top_on_the_structures_mesh": -0.13, "parting_C1–H2_Å": 1.2, "bonded": "C to 2 Si and 1 W; H to 1 W"}, "top": {"eV_against_the_top_on_the_structures_mesh": 0.0, "parting_C1–H2_Å": 1.58, "bonded": "C to 2 Si and 1 W; H to 1 W"}, "after": {"eV_against_the_top_on_the_structures_mesh": -0.42, "parting_C1–H2_Å": 2.63, "bonded": "C to 2 Si and 1 W; H to 1 Si and 1 W"}}, "at_the_top": {"bonds_to_the_slab_Å": {"C1–Si(s)": [1.89, 1.91], "C1–W(s)": [2.49], "H2–W(s)": [1.76]}, "own_bonds_Å": {"C1–N3": 1.4, "N3–H4": 1.02, "N3–H5": 1.02}, "bader_charge_e": -1.4, "bader_charges_e": {"C1": -0.96, "H2": -0.16, "N3": -1.01, "H4": 0.37, "H5": 0.37}, "work_function_eV": {"clean": 4.63, "with_it": 4.28}, "d_band_centre_of_the_bonded_atoms_when_clean_eV": -0.31, "largest_move_of_a_slab_atom_Å": 0.48, "wavenumbers_cm-1": "712i 128 186 320 353 468 488 601 620 1163 1172 1591 1852 3382 3479", "structure_Å": "C1 0.00 0.00 0.73; H2 -0.26 -1.55 0.57; N3 -0.38 0.07 2.08; H4 -1.37 -0.06 2.27; H5 0.21 -0.45 2.73; W(s) -0.11 -1.59 -1.19; Si(s) -1.06 0.93 -0.52; Si(s) 1.80 -0.04 0.09"}}, "doubts": ["Some of these results are doubtful; see the notes after them."], "notes_on_the_results": {"doubts": ["CHNH2* moves distant atoms of the slab by up to 0.44 Å, so its energy may include a change of the face itself."]}, "run_times": ["a search for a fragment's poses with the learned potential PET-MAD (89 atoms): 127 s on 16 vCPUs (AMD EPYC).", "a search for a step's saddles with the learned potential PET-MAD (89 atoms): 649 s on 16 vCPUs (Intel Xeon).", "rev-vdW-DF2 search for a saddle and its ends in our DFT code, with the learned potential PET-MAD choosing the steps, 2 runs (89 atoms): 310 to 548 s each on 16 vCPUs (AMD EPYC, Intel Xeon).", "rev-vdW-DF2 relaxation of a slab in our DFT code (84 atoms): 26 s on 16 vCPUs (AMD EPYC).", "rev-vdW-DF2 single point on a slab in our DFT code, with a search for lower electronic states, 3 runs (84 to 89 atoms): 16 to 216 s each on 16 vCPUs (AMD EPYC).", "r²SCAN+rVV10 single point on a slab in our DFT code, with a search for lower electronic states, 2 runs (84 to 89 atoms): 82 to 339 s each on 16 vCPUs (AMD EPYC, Intel Xeon).", "optB88-vdW single point on a slab in our DFT code, with a search for lower electronic states, 2 runs (84 to 89 atoms): 29 to 37 s each on 16 vCPUs (AMD EPYC).", "RPBE single point on a slab in our DFT code, with a search for lower electronic states, 2 runs (84 to 89 atoms): 19 to 23 s each on 16 vCPUs (AMD EPYC).", "searches for saddles and their ends with a learned potential, and not DFT (89 atoms): 24 s on one shared H100.", "rev-vdW-DF2 force constants of an adsorbate by finite differences in our DFT code (89 atoms): 337 s on 16 vCPUs (AMD EPYC)."]}